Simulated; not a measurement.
{"formula": "Ag3AuSeS", "space_group": "I2_13", "property": "point defect", "of": {"defect": "Au vacancy"}, "method": {"name": "DD-RSH-CAM supercell at one k-point, with the atoms held where r²SCAN left them after a search in PBEsol, and corrected for its size", "program": "VASP 6.6.1, with our DFT code for the band gap and the permittivities, and pydefect 0.10.1 for the correction"}, "notes": ["Only the nearest neighbours are listed, so longer bonds may be left out.", "The remaining notes are on the crystal's structure and ground state.", "r²SCAN puts Cu's and Ag's filled d levels too high, so such a compound's gap is typically 0.6 to 1.1 eV too narrow, and can close."], "caution": "Some of these results are doubtful; see the notes after them.", "values": {"host_band_gap_eV": 1.04, "stable_charges": [1, -1], "transition_levels": [{"charges": "+1/-1", "above_valence_band_eV": 0.45, "below_conduction_band_eV": 0.6}]}, "structure": {"cell": {"a": 9.905}, "sites": [["Ag", "12b", 0.3694, 0, 0.25], ["Ag", "12b", 0.8633, 0, 0.25], ["Au", "8a", 0.1245, 0.1245, 0.1245], ["Se", "8a", 0.4808, 0.4808, 0.4808], ["S", "8a", 0.2622, 0.2622, 0.2622]], "relaxed_in": "r²SCAN", "starting_structure": "a calculated one from the Materials Project"}, "ground_state": {"method": "r²SCAN", "program": "our DFT code", "energy_above_hull_meV_per_atom": 5, "magnetic_order": "none"}, "notes_on_the_results": {"notes": ["Those differ slightly, which adds to the error of any difference between the runs, and can by itself fail a check.", "Charges from +1 to −1 were calculated, in a supercell of 48 atoms whose images lie 9.9 Å apart. There, at one mean-value k-point, away from Γ, VASP relaxed ten defect structures with PBEsol, and then, with r²SCAN, the best at each charge that the defect held. A relaxation stops, often at its first step in the second functional, once it is predicted to gain under 4 meV more in the first or 8 meV in the second, and that gain is counted. One that runs out of steps may have up to 50 meV left. The size correction (after Kumagai and Oba) uses a static permittivity of 21, from our DFT code's perturbation theory with r²SCAN. That functional gives this crystal a direct gap of only 0.49 eV, so the permittivity is a rough one, from a coarse k-mesh that avoids the points of high symmetry.", "VASP then ran DD-RSH-CAM on three of the defect's structures and on the perfect cell, with the atoms held. Those are the states that were stable in r²SCAN or might become so, and the hybrid hasn't tested any other charge. The valence-band top is the perfect cell's highest level, moved by r²SCAN's step from its k-point to the true top, and the gap of 1.0 eV is DD-RSH-CAM's by our DFT code. These values leave out spin–orbit coupling, which widens the ground state's gap by 0.02 eV. DD-RSH-CAM's share of exact exchange falls from 100% at short range to 8% at long range, which is the inverse of the crystal's electronic permittivity, and is half way between at 0.4 Å. Where a band edge is made of d levels whose shell isn't full, DD-RSH-CAM's gap can be far too wide: by 1 to 3 eV in the monoxides from MnO to NiO (Liu et al., 2020, J. Phys.: Condens. Matter 32, 015502). In our tests it is 0.7 eV too wide in TiO₂, whose shell is empty, and in LiCoO₂, whose cobalt has no moment, it is 6.5 eV where HSE06 gives 4.2.", "As the Fermi level rises through the gap, the defect's charge goes from +1 to −1. (+1/−1) lies 0.45 eV above the valence-band top and 0.60 eV below the conduction-band bottom. It takes more than one electron at once (negative U), and there the charge 0 lies 0.42 eV higher by a hydrogen-like estimate.", "Counting from the valence-band top, the study from r²SCAN's energies, in HSE06's gap of 1.0 eV, has (+1/−1) at 0.31 eV. That puts (+1/−1) 0.70 eV below HSE06's conduction-band bottom.", "At a charge of −1, one Ag atom nearby moves 1.0 Å towards the site, and then has 2 S at 2.55 to 2.81 Å, 3 Ag at 2.92 to 3.10 Å, 2 Se at 2.92 to 3.24 Å and 1 Au at 2.94 Å, while 2 other Ag atoms move 0.8 to 1.0 Å towards the site. At a charge of +1, one S atom nearby moves 1.7 Å towards the site, and then has 1 Se at 2.27 Å and 3 Ag at 2.54 Å."], "on_the_method": {"known_error": "This sort of defect wasn't checked systematically, but donors' levels deeper than 0.1 eV were 0.4 eV from measured ones on average, and anion vacancies' 0.2 eV."}}, "run_times": {"this_property": ["Our DFT code, r²SCAN DFPT permittivity and Born charges with their ground state (24 atoms, 5×5×5 k-mesh, further k-points of its own for the field's response): 10 min on 16 vCPUs (Intel Xeon).", "Our DFT code, RPA@r²SCAN dielectric matrix at one q-point with its ground state (24 atoms, 1 k-point, 2,027 empty bands, 150 eV screening cutoff): 39 s on 16 vCPUs (AMD EPYC).", "Our DFT code, DD-RSH-CAM single point (24 atoms, 32 k-points): 5.3 min on 16 vCPUs (Intel Xeon).", "Our DFT code, DD-RSH-CAM's screened stand-in single point with band energies (24 atoms, 32 k-points, bands at 1 k-point): 3.5 min on 32 vCPUs (Intel Xeon).", "Our DFT code, HSE06 single point with band energies (24 atoms, 32 k-points, bands at 1 k-point): 2.5 min on 32 vCPUs (Intel Xeon).", "Our DFT code, r²SCAN single point with band energies (24 atoms, 32 k-points, bands at 4 k-points): 40 s on 4 vCPUs (Intel Xeon).", "Our DFT code, r²SCAN DFPT permittivity and Born charges with their ground state (24 atoms, 3×3×3 k-mesh): 20 min on 16 vCPUs (Intel Xeon).", "Our DFT code, r²SCAN DFPT Γ-point phonons with their ground state (24 atoms, 3×3×3 k-mesh): 68 min on 16 vCPUs (AMD EPYC).", "pydefect, finite-size charge corrections, 11 runs: 1 to 3 s each on 4 vCPUs, summing to 24 s.", "Its runs, timed or not, include those on the perfect crystal, and the semilocal search for the defect's structures."]}}